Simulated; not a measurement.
{"molecule": "SiMe3F", "what": "The cross section and rate for the ionisation of fluorotrimethylsilane by electrons, with its polarisability, in the gas", "formula": "C3H9FSi", "ligands": {"Me": "methyl"}, "about": "Each species is calculated as one molecule in vacuum, in its lowest form found. Molecules are chosen to fill series, and some have never been made.", "series": ["The ions of MMe3F, in the gas", "The ions of SiFX3, in the gas", "The ions of SiMe3X, in the gas", "The ions of SiMeₙF, in the gas", "The ions of SiMe₄₋ₙFₙ, in the gas"], "method": {"structure": "The lowest form found of the neutral, a singlet, from starts that the learned potential OrbMol-v2 proposed. It was relaxed in ωB97X-D3(BJ), in PySCF.", "cross_section": "The binary-encounter-Bethe (BEB) model of Kim and Rudd (Phys. Rev. A 50, 3954), a formula with no fitted constant, on the binding and kinetic energies of Hartree–Fock orbitals from PySCF 2.15.1. Those are in def2-TZVP. The level with the largest share (98%) of the orbital that ωB97X-D3(BJ)'s ion lacks is moved to ωB97M-V's vertical ionisation energy, as is any that lies above that, and the others keep Hartree–Fock's energies, which are often too deep. The rates depend strongly on those levels, so they're rougher than the peak. It's the total over all the ions that a collision gives, but leaves out excitation followed by autoionisation. Orbitals of like energies are listed together. Atoms beyond Ne have that basis uncontracted, and SBKJC core potentials, after Huo and Kim (Chem. Phys. Lett. 319, 576). Ionisation from those cores is left out.", "on_G₀W₀'s_levels": "The same sum, on ωB97X-D3(BJ)'s orbitals in that basis, with their binding energies from PySCF's G₀W₀ (density-fitted, by analytic continuation), and with no level moved. Each estimates a band of the photoelectron spectrum, without spin–orbit coupling, though beyond about 20 eV a real band often breaks up into satellites. Levels that DFT puts deeper than 40 eV only keep DFT's energies, and are marked so. A level's make-up is Löwdin's, in the free atoms' orbitals.", "dipole_and_polarisability": "ωB97M-V without its VV10 term, in PySCF, with all electrons in x2c-TZVPPall and diffuse functions. The polarisability is the electronic part alone, from the dipole in small static fields."}, "checks_against_measurements": ["On 13 measured peak cross sections of main-group molecules (etchants, CO2 and halides of Si, Ga, Ge and Sn), BEB on Hartree–Fock's levels is off by a mean of 1.54 Å² (20.6%), and it misses the limits that were set beforehand (20% in values, 50% in their differences, and 85% of those with the right sign). Its mean signed error is -9.8%, and its largest is 3.71 Å². Its differences between related molecules are 38% off, and 10 of the 11 that are clearly not zero have the right sign. On those 13, BEB on G₀W₀'s levels is off by 22.7%, and misses the limits too. On 7 more (alcohols, oxides of nitrogen and C2H2), which are too few to judge, the two are off by 12.5% and 20.6%, or 16.1% and 19.5% with a rough value for SiMe4.", "The rates, and the cross sections away from the peak, aren't checked.", "On 240 measured photoelectron bands up to 20 eV, of 50 small closed-shell molecules with no metal (matched in order), G₀W₀ is off by a mean of 0.24 eV (1.6%) and at most 1.0 eV, which passes the limit of 3% that was set beforehand. On 58 measured first bands of closed shells, many with heavy atoms, G₀W₀ is off by a mean of 0.15 eV (1.3%) and at most 0.5 eV, which passes the limit of 3% that was set beforehand. Radicals' aren't checked.", "On 16 measured polarisabilities (of hydrides, halides, three metallocenes and OsO4), ωB97M-V is off by a mean of 0.31 Å³ (3.6%), which passes the limit of 6% that was set beforehand, as do its trends. It had no case like this one, so this counts as unchecked."], "vertical_ionisation_energy_eV": {"ωB97M-V": 10.84, "PBE0-D3(BJ)": 10.6, "r²SCAN-D4": 10.39, "B2GP-PLYP-D3(BJ)": 10.87, "CCSD(T)": 11.03}, "Hartree–Fock_orbitals_[binding_eV,kinetic_eV,electrons]": [[11.9, 31.5, 4, "moved to the ionisation energy"], [14.7, 28.0, 6], [15.0, 32.5, 2], [15.4, 25.9, 4], [16.1, 27.1, 2], [17.5, 74.7, 4], [19.6, 64.8, 2], [25.3, 33.1, 4], [26.5, 29.5, 2], [42.4, 102.5, 2], [304.9, 435.9, 6], [714.6, 1013.4, 2]], "BEB_cross_section_Å²": {"12 eV": 0.256, "15 eV": 0.968, "20 eV": 3.65, "30 eV": 7.84, "50 eV": 11.5, "70 eV": 12.3, "100 eV": 12.1, "200 eV": 9.77, "500 eV": 5.79, "1000 eV": 3.52}, "its_peak": {"eV": 78, "Å²": 12.4}, "BEB_rate_coefficient_for_Maxwellian_electrons_m³_per_s": {"kT = 2 eV": {"value": 1.7e-16, "with_the_methods'_highest_and_lowest_ionisation_energies": [1.5e-16, 2.1e-16]}, "kT = 3 eV": {"value": 1.7e-15, "with_the_methods'_highest_and_lowest_ionisation_energies": [1.6e-15, 1.9e-15]}, "kT = 5 eV": {"value": 1.3e-14, "with_the_methods'_highest_and_lowest_ionisation_energies": [1.2e-14, 1.4e-14]}, "kT = 10 eV": {"value": 7.6e-14, "with_the_methods'_highest_and_lowest_ionisation_energies": [7.5e-14, 8e-14]}}, "on_G₀W₀'s_levels": {"G₀W₀_levels_[binding_eV,kinetic_eV,electrons,make-up]": [[11.2, 34.7, 4, "67% C 2p"], [13.9, 27.4, 2, "59% C 2p, 39% H 1s"], [14.0, 40.2, 6, "46% C 2p, 28% H 1s"], [14.6, 31.6, 4, "55% C 2p, 31% H 1s"], [15.1, 28.8, 2, "54% C 2p, 22% H 1s"], [15.5, 56.5, 4, "57% F 2p, 23% C 2p"], [17.7, 56.7, 2, "56% F 2p"], [22.4, 33.9, 4, "52% C 2s, 37% H 1s"], [23.3, 29.9, 2, "49% C 2s, 32% H 1s"], [36.4, 102.6, 2, "86% F 2s"], [279.0, 435.5, 6, "99% C 1s", "DFT's"], [672.9, 1012.9, 2, "100% F 1s", "DFT's"]], "BEB_cross_section_Å²": {"12 eV": 0.148, "15 eV": 1.0, "20 eV": 4.0, "30 eV": 8.52, "50 eV": 12.3, "70 eV": 13.3, "100 eV": 13.0, "200 eV": 10.5, "500 eV": 6.21, "1000 eV": 3.78}, "its_peak": {"eV": 78, "Å²": 13.3}, "BEB_rate_coefficient_for_Maxwellian_electrons_m³_per_s": {"kT = 2 eV": 1.6e-16, "kT = 3 eV": 1.7e-15, "kT = 5 eV": 1.4e-14, "kT = 10 eV": 8.2e-14}, "agreement": "Its first level, at 11.22 eV, is 3% above ωB97M-V's vertical ionisation energy without its spin–orbit shift. Its peak is 7% above that on Hartree–Fock's levels, and its rate at kT = 3 eV is 1% above theirs."}, "in_ωB97M-V": {"dipole_moment_D": 1.83, "mean_polarisability_Å³": 9.45}, "atoms_in_ωB97X-D3(BJ)_Å": "Si 0.000 0.000 0.000; C 0.755 -0.579 -1.599; H 1.047 0.275 -2.231; H 0.037 -1.193 -2.168; H 1.653 -1.190 -1.415; C -0.432 -1.429 1.111; H 0.454 -2.048 1.321; H -0.836 -1.074 2.072; H -1.192 -2.072 0.639; C -1.469 1.102 -0.298; H -1.881 1.479 0.652; H -2.268 0.551 -0.820; H -1.194 1.970 -0.919; F 1.119 0.883 0.768", "run_times": ["ωB97X-D3(BJ) relaxations of a neutral species, with its vibrations, and its single points in four functionals and with spin–orbit coupling, and its ions at that structure, its Hartree–Fock orbitals and its dipole in small fields, in PySCF (14 atoms): 630 s on 4 vCPUs (AMD EPYC).", "ωB97X-D3(BJ) single points of a neutral and its cation, with the neutral's Hartree–Fock orbitals and G0W0 levels, in PySCF (14 atoms): 43 s on 4 vCPUs (AMD EPYC)."]}